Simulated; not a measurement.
{"formula": "Y2Ni3AuSi4", "space_group": "P-4m2", "property": "relaxed structure and formation energy", "method": {"name": "r²SCAN", "program": "dft", "known_error": "On alloys and other crystals with few anions or none in our tests, it missed measured formation enthalpies by 0.05 eV per atom and volumes by 1.5% on average. Its competing phases and elements may have used any of our builds. Put on one zero, their energies agreed within 0.13 meV per atom in nine of ten, but about one magnetic run in fifty ended in another state."}, "notes": ["The values with spin–orbit coupling rest on a further run, with no atom moved. All the others leave it out.", "The hull is built from a list of measured and predicted phases of these elements, in the same method. Most of those were relaxed by a learned potential and then loosely by DFT, which in a few left the potential's cell as it was.", "In our tests the cohesive energies of 22 transition metals missed by 0.4 eV per atom on average, and a compound carries its elements' errors in proportion.", "The states at the Fermi level are averaged over about 0.1 eV.", "A label such as Ni1 counts that element's sites, in the structure's order.", "The formation energy is relative to hcp Y (ferromagnetic in r²SCAN, unlike the real metal; the moments lower that metal by about 40 meV per Y atom), ferromagnetic fcc Ni, fcc Au and diamond Si.", "Our list of phases has no other structure of this formula, so none was compared."], "values": {"formation_energy_eV_per_atom": -0.808, "energy_above_hull_meV_per_atom": 5, "cohesive_energy_eV_per_atom": 5.24, "band_gap_eV": 0.0, "states_at_fermi_level_per_eV_per_atom": 0.36, "unenhanced_sommerfeld_coefficient_mJ_per_K2_per_mol_of_atoms": 0.85, "density_g_per_cm3": 7.12, "volume_Å3_per_atom": 15.46, "magnetic_order": "none", "formation_energy_with_spin_orbit_eV_per_atom": -0.818, "band_gap_with_spin_orbit_eV": 0.0, "states_at_fermi_level_with_spin_orbit_per_eV_per_atom": 0.36, "dimensions_of_bonding": 3, "is_polar": false, "nearest_neighbours_Å": {"Ni–Si": 2.26, "Au–Si": 2.46, "Y–Si": 3.03}, "neighbours": {"Y": "8 Si (4 at 3.03 and 4 at 3.06 Å), 6 Ni (4 at 3.06 and 2 at 3.21 Å) and 2 Au at 3.21 Å", "Ni1": "4 Si at 2.46 Å, 4 Au at 2.83 Å and 4 Y at 3.21 Å", "Ni2": "5 Si (1 at 2.26 and 4 at 2.30 Å) and 4 Y at 3.06 Å", "Au": "4 Si at 2.46 Å, 4 Ni at 2.83 Å and 4 Y at 3.21 Å", "Si1 and Si2": "4 Ni at 2.30 Å, 4 Si at 2.83 Å and 4 Y at 3.06 Å", "Si3": "3 Ni (1 at 2.26 and 2 at 2.46 Å), 2 Au at 2.46 Å and 4 Y at 3.03 Å"}, "shortest_distances_of_other_pairs_Å": {"Ni–Ni": 3.63}, "lowest_mixture_of_other_formulas": [{"formula": "YNi2Si2", "space_group": "I4/mmm", "share_of_atoms": 0.583, "formation_energy_eV_per_atom": -0.873, "structure_is_from": "the Materials Project"}, {"formula": "YAu2Si", "space_group": "Pnma", "share_of_atoms": 0.2, "formation_energy_eV_per_atom": -0.753, "structure_is_by_analogy": true}, {"formula": "Y2Ni3Si6", "space_group": "Cmmm", "share_of_atoms": 0.183, "formation_energy_eV_per_atom": -0.749, "structure_is_from": "our own calculations"}, {"formula": "NiSi", "space_group": "Pnma", "share_of_atoms": 0.033, "formation_energy_eV_per_atom": -0.475, "structure_is_from": "the Materials Project"}], "energy_above_that_mixture_meV_per_atom": 5}, "structure": {"cell": {"a": 4.001, "c": 9.659}, "sites": [["Y", "2g", 0, 0.5, 0.2604], ["Ni", "1a", 0, 0, 0], ["Ni", "2g", 0, 0.5, 0.6178], ["Au", "1b", 0.5, 0.5, 0], ["Si", "1c", 0.5, 0.5, 0.5], ["Si", "1d", 0, 0, 0.5], ["Si", "2g", 0, 0.5, 0.8522]], "relaxed_in": "r²SCAN", "before_relaxation": {"source": "a guess, made by putting other elements into a known structure and scaling its cell", "space_group": "P-4m2", "cell": {"a": 4.109, "c": 9.503}, "sites": [["Y", "2g", 0, 0.5, 0.2501], ["Ni", "1a", 0, 0, 0], ["Ni", "2g", 0, 0.5, 0.62], ["Au", "1b", 0.5, 0.5, 0], ["Si", "1c", 0.5, 0.5, 0.5], ["Si", "1d", 0, 0, 0.5], ["Si", "2g", 0, 0.5, 0.8702]]}}, "notes_on_the_results": {"notes": ["DFT reaches this structure both by itself and after a learned potential has taken the relaxation's first steps. No distortion of lower symmetry was looked for, except any that an order of spins or orbitals brings, so the crystal may be unstable against one.", "No lower state came from starting with parallel or opposed spins."]}, "run_times": {"relaxation_and_ground_state": ["The learned potential PET-OMat, first guess at the structure, which DFT may not use (10 atoms): 14 s on 4 vCPUs (AMD EPYC).", "r²SCAN single point, 11 runs: from 11 s (10 atoms, 196 k-points, light settings) to 41 s (20 atoms, 98 k-points, spin-polarised, light settings) on 4 vCPUs (AMD EPYC), summing to 4.3 min.", "r²SCAN single point (20 atoms, 128 k-points, spin-polarised, light settings): 25 s on 16 vCPUs (AMD EPYC).", "r²SCAN relaxation, 2 runs (10 atoms): 16 s (100 k-points, 6 steps) and 31 s (256 k-points, 5 steps) on 4 vCPUs (AMD EPYC).", "r²SCAN single point with band energies (10 atoms, 294 k-points, bands at 148 k-points): 12 s on 16 vCPUs (AMD EPYC).", "r²SCAN single point with density of states (10 atoms, 147 k-points, 1,176-point k-mesh for the density of states): 20 s on 4 vCPUs (AMD EPYC).", "r²SCAN+SOC single point with density of states (10 atoms, 147 k-points, 1,176-point k-mesh for the density of states): 27 s on 16 vCPUs (AMD EPYC).", "Together these used 40 vCPU-minutes."]}}